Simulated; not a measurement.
{"formula": "Ba3Pb2(BO3)3Cl", "space_group": "C222_1", "property": "refractive index and optical absorption", "method": {"name": "r²SCAN with spin–orbit coupling, by independent particles, with the shift that would give HSE06's gap without the coupling, and without excitons, local fields or phonons", "program": "dft", "known_error": "In our tests it missed 15 measured gaps of compounds of Tl, Pb or Bi by 0.4 eV on average, mostly too low, and eight refractive indices were 4% too high."}, "notes": ["Each transition is smeared by 0.1 eV, which limits how well an onset is placed.", "In our tests on five halides of Tl or Pb, HSE06's gap with the coupling was 0.4 to 1.0 eV narrower than the measured one.", "The remaining notes are on the crystal's structure and ground state.", "The gap in r²SCAN is typically 20 to 30% too narrow, by our tests.", "With spin–orbit coupling a gap in r²SCAN is usually too narrow, so it needn't be nearer the real one than the gap without."], "structure": {"cell": {"a": 10.508, "b": 14.358, "c": 7.968}, "sites": [["Ba", "4a", 0.2347, 0, 0], ["Ba", "4b", 0, 0.3484, 0.25], ["Ba", "4b", 0, 0.6437, 0.25], ["Pb", "8c", 0.1468, 0.1206, 0.4227], ["B", "4a", 0.6241, 0, 0], ["B", "8c", 0.2093, 0.2166, 0.0429], ["O", "4a", 0.493, 0, 0], ["O", "8c", 0.1331, 0.1623, 0.1448], ["O", "8c", 0.163, 0.3016, 0.9888], ["O", "8c", 0.1714, 0.3129, 0.4953], ["O", "8c", 0.1883, 0.4917, 0.8482], ["Cl", "4b", 0, 0.9421, 0.25]], "relaxed_in": "r²SCAN", "starting_structure": "a measured one from the Crystallography Open Database"}, "values": {"refractive_index_at_long_wavelengths": 1.91, "electronic_permittivity": 3.66, "refractive_index_at_589_nm": 1.96, "refractive_index_at_589_nm_by_polarisation": {"along a": 1.96, "along b": 1.96, "along c": 1.95}, "birefringence_at_long_wavelengths": 0.014, "birefringence_at_589_nm": 0.014, "abbe_number": 26, "onset_of_direct_absorption_at_1_per_μm_eV": 4.2, "onset_above_band_gap_eV": 0.3, "onset_of_direct_absorption_at_10_per_μm_eV": 4.61, "direct_absorption_at_589_nm_per_μm": 0, "efficiency_of_an_ideal_solar_cell_0.5_μm_thick_by_direct_absorption_percent": 0.0}, "ground_state": {"method": "r²SCAN", "program": "dft", "energy_above_hull_meV_per_atom": 0, "magnetic_order": "none"}, "notes_on_the_results": {"notes": ["Every transition is moved up by 0.59 eV, which without the coupling would make the least direct gap 4.44 eV, as in HSE06. The coupling narrows r²SCAN's least direct gap by 0.52 eV, to 3.33 eV, which the shift makes 3.92 eV. It narrows r²SCAN's band gap by 0.54 eV, and the same change turns the 4.44 eV in HSE06 into 3.90 eV.", "The polarisations' onsets lie close together: their spread, from where one reaches 1 per μm to where all do, is 0.04 eV.", "Up to 11 eV, the mean ε₂, smoothed, has peaks of 2.2 at 4.9 eV, 3.1 at 6.5 eV and 3.7 at 8.2 eV.", "Without the coupling, by the same functional and shift, absorption would reach 1 per μm at 4.69 eV, which is 0.25 eV above its band gap of 4.44 eV; the index at 589 nm would be 1.94; the Abbe number would be 30.0; a film's efficiency would be 0.0%."]}, "run_times": {"this_property": ["r²SCAN single point (36 atoms, 3×3×3 k-mesh): 39 s on 4 vCPUs (AMD EPYC).", "HSE06 single point with band energies (36 atoms, 3×3×3 k-mesh, bands at 5 k-points): 88 s on 32 vCPUs (AMD EPYC).", "r²SCAN+SOC single point with band energies (36 atoms, 3×3×3 k-mesh, with a search for the band edges over many further k-points): 59 s on 16 vCPUs (AMD EPYC).", "r²SCAN+SOC single point with independent-particle optics (36 atoms, 3×3×3 k-mesh, 9×9×9 k-mesh for the optics, 302 empty bands): 2.2 h on 32 vCPUs (AMD EPYC).", "r²SCAN single point with independent-particle optics (36 atoms, 3×3×3 k-mesh, 9×9×9 k-mesh for the optics, 151 empty bands): 13 min on 16 vCPUs (AMD EPYC).", "r²SCAN single point with independent-particle optics (36 atoms, 36 k-points, 151 empty bands): 51 min on 4 vCPUs (AMD EPYC).", "Together these used 78 vCPU-hours."]}}